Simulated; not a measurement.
{"formula": "InSbSe3", "space_group": "Pnma", "property": "orbital make-up of the electronic states", "method": {"name": "r²SCAN+rVV10, with Löwdin's projections of the states", "program": "our DFT code", "known_error": "In our tests on 61 crystals, our DFT code and VASP agreed within 0.05 eV on a centre and 1 point on a share nine times in ten, but another choice of orbitals often changes a share by 10 to 60% of itself, and typically moves a centre by 0.1 eV, or by 0.3 for an early metal's d and 0.7 for a metal's p."}, "notes": ["Our DFT code projects the states on free atoms' orbitals, made orthogonal by Löwdin's method, and our own script averages over energy, so counts and shares are approximate.", "A shell's centre is the mean energy of the middle 80% of its filled states, over all its element's atoms, and its marks are the means around their 10% and 90% points. Its count includes its share of the bonds, so a formally empty shell has one too.", "Energies are from the valence-band top, and states are counted down to −17 eV. A shell may have gaps between its marks, so its centre is a mean and needn't be a level. Weight in a distant band can pull a mark far out, and the centre too.", "The shares of the highest filled and the lowest empty state are means over any states that are degenerate with them. Those within 0.3 eV can differ, since a flatter band nearby can outweigh that state.", "The rest of the states lies in shells that aren't named, such as most elements' outer s, or in no orbital, as between the atoms.", "These states are calculated without spin–orbit coupling, which would split In 5p, Sb 5p and Se 4p.", "The remaining notes are on the crystal's structure and ground state.", "The gap in r²SCAN+rVV10 is typically 20 to 30% too narrow, by our tests."], "structure": {"cell": {"a": 9.744, "b": 4, "c": 13.904}, "sites": [["In", "4c", 0.1481, 0.25, 0.0454], ["Sb", "4c", 0.0288, 0.25, 0.6429], ["Se", "4c", 0.0048, 0.25, 0.8811], ["Se", "4c", 0.161, 0.25, 0.4771], ["Se", "4c", 0.3065, 0.25, 0.2069]], "relaxed_in": "r²SCAN+rVV10", "starting_structure": "a calculated one from the Materials Project"}, "values": {"filled_shells": {"In 5s": {"electrons_per_atom": 1.0, "centre_eV": -5.61, "lower_mark_eV": -11.9, "upper_mark_eV": -3.2}, "In 5p": {"electrons_per_atom": 1.6, "centre_eV": null, "lower_mark_eV": null, "upper_mark_eV": -1.2}, "Sb 5s": {"electrons_per_atom": 1.9, "centre_eV": -8.21, "lower_mark_eV": -12.3, "upper_mark_eV": -1.6}, "Sb 5p": {"electrons_per_atom": 2.5, "centre_eV": null, "lower_mark_eV": null, "upper_mark_eV": -1.4}, "Se 4p": {"electrons_per_atom": 4.5, "centre_eV": -2.19, "lower_mark_eV": -5.2, "upper_mark_eV": -0.4}}, "shares_within_0.3_eV_of_the_valence_band_top_percent": {"Se 4p": 89, "Sb 5s": 5, "Sb 5p": 2, "In 5p": 1, "the rest": 2}, "shares_within_0.3_eV_of_the_conduction_band_bottom_percent": {"Sb 5p": 42, "Se 4p": 31, "In 5s": 11, "Sb 5s": 3, "In 5p": 2, "the rest": 12}, "shares_of_the_highest_filled_state_percent": {"Se 4p": 89, "Sb 5s": 5, "Sb 5p": 3, "the rest": 2}, "shares_of_the_lowest_empty_state_percent": {"Sb 5p": 46, "Se 4p": 27, "In 5s": 10, "Sb 5s": 3, "In 5p": 2, "the rest": 12}}, "ground_state": {"method": "r²SCAN+rVV10", "program": "our DFT code", "energy_above_hull_meV_per_atom": 0, "magnetic_order": "none"}, "notes_on_the_results": {"notes": ["Part of In 5p lies far down, among the s bands, which pull its lower mark down to −13.1 eV, and can pull its centre too, which comes out at −5.59 eV, so neither is given as a value.", "Part of Sb 5p lies far down, among the s bands, which pull its lower mark down to −10.0 eV, and can pull its centre too, which comes out at −3.55 eV, so neither is given as a value."]}, "run_times": {"this_property": ["Our DFT code, r²SCAN+rVV10 single point with density of states (20 atoms, 54 k-points, 336-point k-mesh for the density of states): 66 s on 16 vCPUs (AMD EPYC)."]}}